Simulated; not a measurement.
{"formula": "TaNb14Au", "space_group": "P4/mmm", "property": "orbital make-up of the electronic states", "method": {"name": "r²SCAN, with Löwdin's projections of the states", "program": "our DFT code", "known_error": "In our tests on 61 crystals, our DFT code and VASP agreed within 0.05 eV on a centre and 1 point on a share nine times in ten, but another choice of orbitals often changes a share by 10 to 60% of itself, and typically moves a centre by 0.1 eV, or by 0.3 for an early metal's d and 0.7 for a metal's p."}, "notes": ["Our DFT code projects the states on free atoms' orbitals, made orthogonal by Löwdin's method, and our own script averages over energy, so counts and shares are approximate.", "A shell's centre is the mean energy of the middle 80% of its filled states, over all its element's atoms, and its marks are the means around their 10% and 90% points. Its count includes its share of the bonds, so a formally empty shell has one too.", "Energies are from the Fermi level, and states are counted down to −12 eV, or −17 for Ta 5d and Nb 4d. A shell may have gaps between its marks, so its centre is a mean and needn't be a level. Weight in a distant band can pull a mark far out, and the centre too.", "Densities of states are of both spins, and are converged to about 5%, except beside narrow peaks and in dips. Those at the Fermi level are averaged over about 0.1 eV, so beside a steep edge they take in its tail.", "The rest of the states lies in shells that aren't named, such as most elements' outer s, or in no orbital, as between the atoms. Most metals' empty p shells aren't projected on, so their neighbours' counts and shares take in part of that weight.", "These states are calculated without spin–orbit coupling, which would split Au 5d and Ta 5d."], "structure": {"cell": {"a": 6.594, "c": 6.59}, "sites": [["Ta", "1a", 0, 0, 0], ["Nb", "1b", 0, 0, 0.5], ["Nb", "1d", 0.5, 0.5, 0.5], ["Nb", "2e", 0, 0.5, 0.5], ["Nb", "2f", 0, 0.5, 0], ["Nb", "8r", 0.2473, 0.2473, 0.2533], ["Au", "1c", 0.5, 0.5, 0]], "relaxed_in": "r²SCAN", "starting_structure": "a calculated one from the Alexandria database"}, "values": {"filled_shells": {"Ta 5d": {"electrons_per_atom": 3.9, "centre_eV": -1.75, "lower_mark_eV": -3.3, "upper_mark_eV": -0.4}, "Nb 4d": {"electrons_per_atom": 4.2, "centre_eV": -1.72, "lower_mark_eV": -3.5, "upper_mark_eV": -0.4}, "Au 5d": {"electrons_per_atom": 9.4, "centre_eV": -5.58, "lower_mark_eV": -5.7, "upper_mark_eV": -4.2}}, "states_at_the_fermi_level_per_eV_per_atom": 0.9, "mean_states_per_eV_per_atom_in_ranges_from_the_fermi_level": {"−1.5 to 0 eV": 1.38, "−0.3 to 0 eV": 1.17, "0 to 0.3 eV": 0.77, "0 to 1.5 eV": 0.67}, "shares_at_the_fermi_level_percent": {"Nb 4d": 79, "Ta 5d": 6, "Au 5d": 1, "the rest": 15}, "states_at_the_fermi_level_per_eV_per_atom_of_its_element": {"Ta 5d": 0.8, "Nb 4d": 0.81, "Au 5d": 0.078}}, "ground_state": {"method": "r²SCAN", "program": "our DFT code", "energy_above_hull_meV_per_atom": 0, "magnetic_order": "none"}, "notes_on_the_results": {"notes": ["Within 1.5 eV of the Fermi level the density of states, per eV and atom and averaged over about 0.1 eV, is highest (1.92) at −1.45 eV. It stays above half of that from −1.83 to −0.03 eV, which reaches beyond those 1.5 eV. Within 1.5 eV of the Fermi level it is lowest (0.47) at +1.20 eV."]}, "run_times": {"this_property": ["Our DFT code, r²SCAN single point with density of states (16 atoms, 6×6×6 k-mesh, 10×10×10 k-mesh for the density of states): 39 s on 16 vCPUs (AMD EPYC)."]}}